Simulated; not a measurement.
{"material": "amorphous Zr₉₃Hf₇ oxide", "nominal_atomic_percent": {"Hf": 2.33, "O": 66.67, "Zr": 31.0}, "how_its_cells_were_made": "The learned potential PET-MAD-S 1.6 cooled 6 melts of about 100 atoms (starting temperature 3700 to 4400 K) at 81 to 97 K/ps, with its pressure corrected to DFT's, to 45% of their starting temperature, and then to 300 K in a few ps. VASP, in r²SCAN+rVV10 without spin, then relaxed each glass's atoms and volume at 0 K. Springs kept the hot anions from pairing. So fast a quench leaves more disorder than a real glass has, and the composition may really crystallise or unmix.", "cells": 6, "density": {"method": "The volume that VASP's r²SCAN+rVV10 gave after the learned potential's quench.", "known_error": "It was 4% from the measured density (root mean square) in 45 oxide glasses and dense films.", "g_per_cm3": 5.83}, "thermal_conductivity": {"method": "Calculated by the harmonic theory of Allen and Feldman, in r²SCAN+rVV10 without spin, by our plane-wave PAW DFT code. That relaxed each cell's atoms again at its volume, to 0.003 eV/Å, and found its force constants by perturbation theory, at 500 eV and Γ. They were interpolated to 4×4×4 wavevectors, with the long-ranged forces of the Born charges. A mode's diffusivity sums its couplings to the others by the heat flux, and we gave that sum's delta function a Gaussian's standard deviation of 1.1 to 1.2 meV, which is four spacings of the lower half of the modes. The modes have Bose–Einstein statistics, and the structure is frozen at every temperature. Anharmonicity, the long free paths of sound waves, any electrons' heat and a film's interfaces are left out.", "known_error": "It usually reads low, and it failed its check on films. For about 55 bulk oxide glasses at room temperature, it gave a median 0.8 of the measured value, and 0.65 to 1.1 for eight in ten. About a quarter of those were measured as diffusivities, which we multiplied by our own heat capacities. For 19 oxide and nitride films the median was 0.8 too, but that range was 0.5 to 1.6, and it predicted the changes between one laboratory's films no better than assuming none. In–Zn and In–Ga–Zn oxides read 0.45 to 0.75, and no oxide of Hf or Zr could be checked. Other temperatures are nearly unchecked, and the cold values can be much lower still, as Si₃N₄'s was at 100 K.", "numerical_tests": "In tests on three to fourteen oxide cells each, other k-points, a higher cutoff or HSE06 moved the value at 300 K by under 2%. Twice the atoms moved Al₂O₃'s by 2%, and SiO₂'s by −1 ± 8%. VASP's force constants, with our own sum, agreed within 3% in two cells.", "at_300_k_w_per_m_k": 1.04, "its_standard_error_over_the_cells": 0.02, "by_cell_at_300_k_w_per_m_k": {"1": 1.1, "2": 1.02, "3": 1.05, "4": 1.04, "5": 0.981, "6": 1.07}, "thermal_diffusivity_at_300_k_mm2_per_s": 0.407, "by_temperature_w_per_m_k": {"100 K": 0.488, "150 K": 0.704, "200 K": 0.859, "250 K": 0.967, "300 K": 1.04, "400 K": 1.13, "500 K": 1.18, "600 K": 1.21}}, "minimum_thermal_conductivity": {"method": "Cahill and Pohl's formula, for comparison, with the speeds of sound from Voigt's averages of VASP's r²SCAN+rVV10 elastic constants. For those a learned potential proposed how the ions follow a strain.", "known_error": "For about 75 oxides and nitrides, the value at 300 K was a median 1.0 times the measured one, and 0.7 to 1.6 for eight in ten. Such cells' Young's moduli average about a fifth under the measured ones, so the speeds are probably a tenth low.", "longitudinal_and_transverse_speeds_km_per_s": [5.87, 2.98], "at_300_k_w_per_m_k": 1.1, "at_high_temperature_w_per_m_k": 1.2}, "thermodynamics": {"method": "Our harmonic sums over the same r²SCAN+rVV10 modes of our DFT code, at constant volume.", "known_error": "They weren't checked against measurements. They leave out anharmonicity, expansion, the glass transition and the configurational entropy.", "heat_capacity_j_per_g_k": {"100 K": 0.167, "150 K": 0.265, "200 K": 0.342, "250 K": 0.398, "300 K": 0.439, "400 K": 0.49, "500 K": 0.518, "600 K": 0.535}, "vibrational_entropy_at_300_k_j_per_k_and_mole_of_atoms": 18.8, "zero_point_energy_mev_per_atom": 68.2}, "vibrations": {"method": "Our sums over the same harmonic r²SCAN+rVV10 modes and Allen–Feldman diffusivities of our DFT code, with the cells pooled. A participation ratio is 1 where all atoms share a mode's energy equally.", "known_error": "They weren't checked against measurements. In four cells of various glasses, VASP's wavenumbers agreed within about 5 cm⁻¹ (root mean square). So small a cell describes the lowest band poorly, and overstates a localised mode's participation ratio.", "columns": ["per cent of the modes", "their mean diffusivity in mm²/s", "per cent of the conductivity at 300 K", "their mean participation ratio at Γ", "per cent of the infrared intensity at Γ, by the Born charges of every cell"], "by_wavenumber_per_cm": {"0 to 50": [1.1, 1.204, 4.4, 0.17, 0.1], "50 to 100": [5.2, 0.635, 10.5, 0.26, 0.9], "100 to 150": [8.7, 0.502, 13.7, 0.31, 1.7], "150 to 200": [9.0, 0.471, 13.0, 0.36, 3.7], "200 to 250": [8.9, 0.434, 11.3, 0.42, 7.7], "250 to 300": [9.1, 0.386, 9.9, 0.44, 11.1], "300 to 350": [8.4, 0.347, 7.7, 0.45, 15.7], "350 to 400": [7.9, 0.337, 6.6, 0.43, 16.4], "400 to 450": [7.8, 0.342, 6.2, 0.41, 14.7], "450 to 500": [7.8, 0.316, 5.3, 0.38, 10.1], "500 to 550": [7.0, 0.297, 4.1, 0.35, 6.7], "550 to 600": [5.7, 0.276, 2.8, 0.32, 4.3], "600 to 650": [3.1, 0.235, 1.2, 0.29, 1.8], "650 to 700": [3.8, 0.293, 1.6, 0.32, 1.7], "700 to 750": [3.6, 0.256, 1.2, 0.23, 1.3], "750 to 800": [2.2, 0.19, 0.5, 0.15, 1.4], "800 to 850": [0.7, 0.092, 0.1, 0.06, 0.4], "850 to 900": [0.1, 0.034, 0.0, 0.02, 0.1]}}, "dielectric_response": {"method": "Perturbation theory in r²SCAN+rVV10 by our DFT code, on a shifted 2×2×2 mesh, with the ions' part from the harmonic modes at Γ. One soft mode can dominate that part in a cell, so these are medians over every cell.", "known_error": "These weren't themselves checked against measurements. In 356 oxide cells both constants were a median 2% above those of a method in VASP, whose static constant erred by about 25% against measured oxides. That one was 1.6 to 1.8 times too high for five of nine films with much La or Zr, and only 0.4 to 0.6 of the four highest measured constants, those of Nb₂O₅, SrTa₂O₆, LaLuO₃ and a bismuth borate.", "electronic_dielectric_constant": 4.77, "static_dielectric_constant": 25.9, "mean_born_charges_e": {"Hf": 5.02, "O": -2.59, "Zr": 5.19}}, "run_times": ["r²SCAN+rVV10 relaxation, perturbation theory with a field and Allen–Feldman sums in our DFT code, 6 runs (99 to 102 atoms): 457 to 749 s each on 16 vCPUs (AMD EPYC)."]}